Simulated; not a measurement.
{"material": "amorphous Sb₄₀Ge₉Te₅₁", "family": "selector and phase-change alloys", "design": {"base": "Te", "second": "Ge", "second_percent": 9, "third": "Sb", "third_percent": 40, "fourth": null, "fourth_percent": 0}, "nominal_atomic_percent": {"Ge": 9.0, "Sb": 40.0, "Te": 51.0}, "method": "One cell of this glass, which learned potentials quenched from the melt and DFT then relaxed. One cell's values scatter about the glass's. The melts were cooled under a load, which was chosen to bring six trial glasses near their measured densities. So fast a quench leaves more disorder than a real glass has, and the composition may really crystallise or unmix. VASP then calculated the cells in r²SCAN+rVV10 at one k-point, without spin. A cell counts as relaxed if no force is over 0.15 eV/Å. A learned potential proposes how the ions follow a strain or a field, and directions in which it slides are pinned. That can leave one cell's modulus a fifth too high. The moduli are Voigt's averages, an upper bound. Neighbours are counted within 0.4 Å of the sum of their covalent radii but not across four-membered rings, and their means are over the atoms. The mean bond length averages each kind of bond's median. The formation energy is from the elements' crystals and molecules, whose runs had their own cutoff and k-meshes, with no correction. The electrons' responses are plain r²SCAN's. The spectrum is of independent electrons on a finer mesh, with the empty bands raised by HSE06's shift. Tauc's line is fitted where α is 100,000 to 400,000 per cm. The index is at 1550 nm, from that spectrum alone. The index leaves out the defects' absorption, below the Tauc gap or under 0.25 eV in r²SCAN. A nearly gapless cell's index can be a fifth from the others'.", "check_against_measurements": {"summary": "Against measurements on chalcogenide films and glasses, this method's mean error, and its root-mean-square error in a change, were: density 3% low and 4% (32 cases, and 1 with no value); Young's modulus 14% low and 20% (32 cases); index 7% high and 11% (18 cases); dielectric constant κ 4% high and 24% (8 cases, and 2 with no value); Tauc gap 22% low and 29% (27 cases). Over amorphous materials of all sorts, they were 1% high and 2% for 50 bond lengths, and 1% high and 13% for 53 coordination numbers. Between like materials the Tauc gap did no better than predicting no change. There were too few cases to judge dielectric constant κ. No formation energy or thermal conductivity was compared.", "properties": {"density": {"bar": "met", "least_change_taken_as_resolved": "10%"}, "Young's modulus": {"bar": "missed, with an error in a change of 20%, against a bar of 13% and 44% for predicting no change", "least_change_taken_as_resolved": "22%"}, "refractive index": {"bar": "missed, with an error in a change of 11%, against a bar of 3.5% and 22% for predicting no change", "least_change_taken_as_resolved": "13%"}, "mean bond length": {"bar": "missed, with an error in a change of 2.7% among films, against a bar of 2% and 22% for predicting no change", "least_change_taken_as_resolved": "4%"}, "mean coordination number": {"bar": "missed, with an error in a change of 13% (15% among films), against a bar of 10% and 69% for predicting no change", "least_change_taken_as_resolved": "17%"}}, "failed": {"Tauc gap, between like materials": "an error in a change of 29%, against a bar of 9% and 24% for predicting no change"}}, "atoms_in_the_cell": {"Ge": 9, "Sb": 40, "Te": 51}, "density_g_per_cm3": 5.918, "youngs_modulus_gpa": 23.942, "mean_coordination": 2.88, "mean_bond_length_angstrom": 2.894, "formation_energy_ev_per_atom": 0.032, "refractive_index": 5.362, "tauc_gap_ev": 0.42, "bulk_modulus_gpa": 20.243, "shear_modulus_gpa": 9.188, "hse06_gap_between_levels_at_gamma_ev": 0.355, "failures": ["It gave no response to a field. Its gap in r²SCAN is under 0.25 eV, which is too narrow for a finite field."], "structure_from_the_learned_potential": {"cubic_cell_side_angstrom": 14.853, "positions_angstrom": {"Ge": [[12.155, 9.918, 9.939], [10.961, 7.696, 9.737], [1.571, 3.042, 13.782], [3.763, 13.443, 6.479], [0.664, 10.633, 11.222], [3.445, 0.146, 8.453], [0.43, 14.56, 4.835], [9.805, 0.701, 0.433], [6.615, 1.212, 4.148]], "Sb": [[10.504, 7.72, 3.532], [2.089, 8.688, 14.829], [3.936, 0.516, 1.048], [10.768, 1.528, 5.698], [8.202, 9.259, 7.124], [0.155, 2.301, 3.993], [2.783, 11.959, 3.062], [6.85, 12.26, 2.138], [14.78, 6.758, 14.313], [5.951, 11.981, 6.517], [9.828, 13.157, 8.905], [0.221, 12.4, 8.032], [3.487, 3.728, 5.856], [4.381, 0.294, 13.023], [11.975, 14.812, 7.819], [12.68, 4.219, 1.034], [11.165, 12.535, 2.685], [2.084, 6.751, 8.593], [8.397, 8.358, 9.879], [7.43, 14.254, 7.603], [10.428, 4.202, 9.155], [6.819, 3.614, 1.296], [13.346, 10.846, 3.555], [4.315, 6.202, 12.42], [11.769, 12.079, 14.652], [14.172, 6.945, 3.556], [5.187, 10.294, 12.868], [11.067, 13.499, 11.909], [3.856, 8.349, 5.134], [14.584, 11.47, 14.714], [6.265, 2.553, 10.186], [11.036, 9.446, 13.722], [4.351, 10.608, 8.61], [0.04, 3.127, 8.785], [11.793, 6.346, 7.545], [8.083, 9.02, 0.516], [0.494, 13.895, 13.268], [8.512, 4.957, 12.396], [0.241, 13.055, 2.229], [6.062, 5.143, 5.963]], "Te": [[7.195, 7.889, 12.932], [3.493, 14.597, 4.155], [8.825, 6.542, 1.499], [14.172, 5.893, 9.4], [9.032, 10.795, 3.317], [5.527, 9.804, 1.69], [0.683, 4.945, 1.614], [7.14, 0.802, 1.296], [12.84, 8.393, 1.463], [13.888, 3.794, 6.221], [8.806, 14.485, 4.851], [2.068, 11.395, 5.86], [12.855, 8.833, 5.573], [4.048, 6.654, 0.315], [7.811, 12.166, 14.327], [7.888, 3.618, 3.962], [13.725, 3.031, 13.194], [8.968, 2.272, 11.163], [5.533, 3.324, 12.879], [8.86, 2.836, 7.255], [2.134, 1.345, 11.677], [0.845, 0.454, 7.407], [1.55, 5.323, 12.168], [13.477, 8.954, 12.265], [1.758, 6.515, 5.769], [11.166, 6.072, 11.863], [9.117, 6.838, 6.029], [5.582, 6.693, 3.695], [2.575, 12.583, 9.799], [11.704, 5.173, 3.784], [3.152, 4.063, 8.678], [12.714, 0.478, 13.808], [1.693, 8.878, 2.8], [14.825, 9.497, 8.804], [5.148, 7.56, 7.652], [4.07, 3.135, 2.131], [13.004, 13.04, 5.516], [5.338, 1.679, 6.776], [9.846, 3.354, 0.064], [13.873, 12.938, 10.798], [10.698, 10.851, 7.379], [7.552, 5.648, 9.648], [12.652, 1.81, 2.535], [9.817, 10.833, 11.528], [12.313, 2.042, 9.786], [3.26, 12.559, 13.81], [1.099, 0.72, 0.998], [5.989, 14.557, 10.222], [3.152, 8.821, 11.491], [6.353, 11.216, 10.451], [8.517, 14.748, 12.99]]}}, "structure_relaxed_by_dft": {"cubic_cell_side_angstrom": 15.002, "positions_angstrom": {"Ge": [[12.2, 10.091, 9.954], [11.077, 7.84, 9.642], [1.49, 3.093, 14.002], [3.859, 13.559, 6.54], [0.7, 10.739, 11.138], [3.534, 0.168, 8.514], [0.52, 14.826, 4.791], [10.033, 0.576, 0.595], [6.829, 1.055, 4.151]], "Sb": [[10.516, 7.807, 3.565], [2.024, 8.82, 0.088], [4.059, 0.42, 0.951], [10.869, 1.677, 5.825], [7.924, 8.966, 7.04], [0.362, 2.474, 3.962], [2.751, 12.01, 3.066], [6.774, 12.33, 1.978], [14.823, 6.941, 14.546], [6.081, 12.068, 6.631], [9.987, 13.432, 9.085], [0.19, 12.599, 8.031], [3.503, 3.816, 5.904], [4.395, 0.414, 13.06], [12.143, 0.011, 7.849], [12.726, 4.236, 1.117], [11.106, 12.751, 2.669], [1.822, 6.815, 8.702], [8.502, 8.463, 9.807], [7.58, 14.392, 7.714], [10.539, 4.25, 9.31], [6.965, 3.549, 1.259], [13.281, 11.029, 3.637], [4.255, 6.345, 12.648], [11.833, 12.056, 14.841], [14.214, 7.021, 3.626], [5.159, 10.511, 13.004], [11.232, 13.506, 12.188], [4.053, 8.477, 5.205], [14.697, 11.589, 14.874], [6.786, 2.458, 10.417], [11.216, 9.382, 13.8], [4.411, 10.698, 8.689], [0.056, 3.119, 8.774], [11.851, 6.295, 7.555], [8.15, 8.946, 0.415], [0.46, 14.024, 13.347], [8.559, 5.297, 12.561], [0.242, 13.18, 2.233], [6.162, 5.066, 5.949]], "Te": [[7.095, 7.925, 12.999], [3.356, 14.74, 4.225], [8.927, 6.477, 1.42], [14.194, 5.837, 9.502], [9.001, 10.969, 3.224], [5.59, 9.798, 1.564], [0.646, 5.109, 1.809], [7.345, 0.721, 1.409], [12.868, 8.496, 1.554], [14.169, 3.886, 6.183], [9.129, 14.616, 4.918], [2.137, 11.531, 5.935], [12.677, 8.985, 5.572], [3.932, 6.739, 0.419], [7.743, 12.243, 14.315], [7.942, 3.542, 3.968], [13.8, 3.087, 13.386], [9.36, 2.374, 11.647], [5.649, 3.215, 12.941], [8.923, 2.75, 7.542], [2.063, 1.484, 11.858], [1.076, 0.535, 7.321], [1.428, 5.467, 12.48], [13.758, 9.054, 12.431], [1.829, 6.75, 5.85], [11.207, 6.365, 11.937], [9.189, 6.678, 6.007], [5.719, 6.757, 3.738], [2.601, 12.661, 9.829], [11.778, 5.274, 3.851], [3.202, 4.277, 8.706], [12.934, 0.494, 13.998], [1.653, 9.072, 2.893], [14.823, 9.742, 8.711], [5.385, 7.599, 7.63], [4.222, 3.07, 1.973], [13.244, 13.176, 5.611], [5.248, 1.759, 6.921], [10.132, 3.203, 0.09], [14.025, 13.011, 10.962], [10.733, 11.081, 7.717], [7.596, 5.744, 9.877], [12.944, 1.859, 2.657], [9.945, 10.883, 11.745], [12.484, 2.087, 9.819], [3.235, 12.643, 13.832], [1.218, 0.712, 1.01], [6.214, 14.685, 10.336], [3.165, 8.876, 11.627], [6.358, 11.319, 10.571], [8.699, 14.874, 13.23]]}}, "run_times": ["melt and quench on a learned NEP in LAMMPS, and an anneal on PET-MAD-S 1.6, 6 runs (100 atoms): 884 to 2,025 s each on 4 vCPUs (AMD EPYC).", "r²SCAN+rVV10 relaxation in VASP, 6 runs (100 atoms): 728 to 1,449 s each on 16 vCPUs (AMD EPYC, Intel Xeon).", "r²SCAN response to a field in VASP (100 atoms): 1,533 s on 16 vCPUs (Intel Xeon).", "r²SCAN+rVV10 force constants in VASP (100 atoms): 684 s on 16 vCPUs (AMD EPYC).", "r²SCAN+rVV10 elastic constants in VASP, 6 runs (100 atoms): 938 to 1,364 s each on 16 vCPUs (AMD EPYC, Intel Xeon).", "HSE06 levels in VASP, 4 runs (100 atoms): 177 to 233 s each on 16 vCPUs (AMD EPYC, Intel Xeon).", "r²SCAN optical spectrum in VASP, 4 runs (100 atoms): 448 to 922 s each on 16 vCPUs (AMD EPYC).", "r²SCAN response to a field in VASP, with no result, 3 runs: 89 to 7,241 s each on 16 vCPUs (Intel Xeon)."]}